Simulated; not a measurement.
{"formula": "Ag4Au5Ga", "space_group": "P-1", "property": "relaxed structure and formation energy", "method": {"name": "r²SCAN", "program": "dft", "known_error": "On alloys and other crystals with few anions or none in our tests, it missed measured formation enthalpies by 0.05 eV per atom and volumes by 1.5% on average. Its competing phases and elements may have used any of our builds. Put on one zero, their energies agreed within 0.13 meV per atom in nine of ten, but about one magnetic run in fifty ended in another state."}, "notes": ["A learned potential took the relaxation's first steps, and DFT finished it. No distortion of lower symmetry was looked for, except any that an order of spins or orbitals brings, so the crystal may be unstable against one.", "The values with spin–orbit coupling rest on a further run, with no atom moved. All the others leave it out.", "The hull is built from a list of measured and predicted phases of these elements, in the same method. Most of those were relaxed by a learned potential and then loosely by DFT, which in a few left the potential's cell as it was.", "In our tests the cohesive energies of 22 transition metals missed by 0.4 eV per atom on average, and a compound carries its elements' errors in proportion.", "The states at the Fermi level are averaged over about 0.1 eV.", "A label such as Ag1 counts that element's sites, in the structure's order.", "The formation energy is relative to fcc Ag, fcc Au and α-Ga.", "Our list of phases has no other structure of this formula, so none was compared."], "values": {"formation_energy_eV_per_atom": -0.075, "energy_above_hull_meV_per_atom": 31, "cohesive_energy_eV_per_atom": 3.22, "band_gap_eV": 0.0, "states_at_fermi_level_per_eV_per_atom": 0.27, "unenhanced_sommerfeld_coefficient_mJ_per_K2_per_mol_of_atoms": 0.63, "density_g_per_cm3": 14.31, "volume_Å3_per_atom": 17.25, "magnetic_order": "none", "formation_energy_with_spin_orbit_eV_per_atom": -0.074, "band_gap_with_spin_orbit_eV": 0.0, "states_at_fermi_level_with_spin_orbit_per_eV_per_atom": 0.28, "dimensions_of_bonding": 3, "is_polar": false, "nearest_neighbours_Å": {"Au–Ga": 2.81, "Ag–Au": 2.85}, "neighbours": {"Ag1": "8 Au at 2.85 to 2.92 Å, 3 Ag (1 at 2.90, 1 at 2.92 and 1 at 3.00 Å) and 1 Ga at 2.94 Å [cuboctahedron]", "Ag2": "8 Au at 2.87 to 2.93 Å, 3 Ag (1 at 2.90, 1 at 2.92 and 1 at 2.94 Å) and 1 Ga at 2.93 Å [cuboctahedron]", "Au1": "6 Ag (2 at 2.86, 2 at 2.87 and 2 at 2.93 Å), 2 Ga at 2.88 Å and 4 Au at 2.91 Å [cuboctahedron]", "Au2": "1 Ga at 2.81 Å, 7 Ag at 2.85 to 2.91 Å and 4 Au at 2.91 to 3.01 Å [cuboctahedron]", "Au3": "2 Ga at 2.83 and 2.94 Å, 6 Ag at 2.87 to 2.92 Å and 4 Au at 2.90 to 2.96 Å [cuboctahedron]", "Ga": "8 Au at 2.81 to 2.94 Å and 4 Ag (2 at 2.93 and 2 at 2.94 Å) [cuboctahedron]"}, "lowest_mixture_of_other_formulas": [{"formula": "AgAu", "space_group": "P4/mmm", "share_of_atoms": 0.8, "formation_energy_eV_per_atom": -0.079, "structure_is_by_analogy": true}, {"formula": "AuGa", "space_group": "Pnma", "share_of_atoms": 0.2, "formation_energy_eV_per_atom": -0.219, "structure_is_from": "the Materials Project"}], "energy_above_that_mixture_meV_per_atom": 31}, "structure": {"cell": {"a": 4.999, "b": 5.755, "c": 6.523, "alpha": 76.69, "beta": 75.06, "gamma": 75.09}, "sites": [["Ag", "2i", 0.2049, 0.2951, 0.6013], ["Ag", "2i", 0.3958, 0.0972, 0.2021], ["Au", "1a", 0, 0, 0], ["Au", "2i", 0.1972, 0.7911, 0.6079], ["Au", "2i", 0.3914, 0.5984, 0.1982], ["Ga", "1c", 0, 0.5, 0]], "relaxed_in": "r²SCAN", "before_relaxation": {"source": "a calculated one from the Alexandria database", "space_group": "P-1", "cell": {"a": 5.072, "b": 5.831, "c": 6.544, "alpha": 76.55, "beta": 75.66, "gamma": 74.9}, "sites": [["Ag", "2i", 0.205, 0.2956, 0.6014], ["Ag", "2i", 0.3944, 0.0993, 0.2005], ["Au", "1a", 0, 0, 0], ["Au", "2i", 0.1997, 0.7927, 0.6076], ["Au", "2i", 0.389, 0.5994, 0.1993], ["Ga", "1c", 0, 0.5, 0]]}}, "notes_on_the_results": {"notes": ["No lower state came from starting with parallel spins."]}, "run_times": {"relaxation_and_ground_state": ["The learned potential PET-MAD, first guess at the structure, which DFT may not use (10 atoms): 14 s on 4 vCPUs (AMD EPYC).", "r²SCAN single point (10 atoms, 60 k-points, spin-polarised): 13 s on 4 vCPUs (AMD EPYC).", "r²SCAN single point, 4 runs (10 atoms): from 8 s (210 k-points, spin-polarised, light settings) to 24 s (560 k-points) on 16 vCPUs (AMD EPYC), summing to 49 s.", "r²SCAN relaxation, 2 runs (10 atoms, 5 steps): 21 s (240 k-points) and 39 s (560 k-points) on 16 vCPUs (AMD EPYC).", "r²SCAN single point with band energies (10 atoms, 240 k-points, bands at 664 k-points): 26 s on 16 vCPUs (AMD EPYC).", "r²SCAN single point with density of states (10 atoms, 120 k-points, 960-point k-mesh for the density of states): 16 s on 16 vCPUs (AMD EPYC).", "r²SCAN+SOC single point with density of states (10 atoms, 120 k-points, 960-point k-mesh for the density of states): 59 s on 16 vCPUs (AMD EPYC).", "Together these used 58 vCPU-minutes."]}}